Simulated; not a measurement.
{"material": "A free film of polar orthorhombic (Pmn2₁) HfO2 with (011) faces, 5 layers of cations thick, at its crystal's own lattice, with 2 × (H2O taken up) on each face of the cell", "series": ["A free film of HfO2 with faces that come from the fluorite cube's {111}, 5 layers of cations thick, at its crystal's own lattice, with 2 × (H2O taken up) on each face of the cell. What changes is the phase and its face.", "A free film of polar orthorhombic (Pmn2₁) HfO2 with (011) faces, 5 layers of cations thick, at its crystal's own lattice, with both faces ended alike. What changes is the ending.", "A free film of polar orthorhombic (Pmn2₁) HfO2 with (011) faces, 5 layers of cations thick, at its crystal's own lattice, with n × (H2O taken up) on each face of the cell. What changes is the number n."], "method": "Plane-wave PAW DFT in VASP 6.6.1, with static nuclei and a 600 eV cutoff, on a neutral periodic film of Hf20O44H8 with 14 Å of vacuum and a dipole correction. It was cut from the crystal's r²SCAN+rVV10 structure (indexed on a cell of 3.406, 5.131 and 3.787 Å at 90.0°, 90.0° and 90.0°), with a face of 6.811 × 7.230 Å at 61.9°. Energies are on a 1×2 k-mesh that is shifted off Γ. Levels are on a 2×2 one with Γ, which can miss a band's edge, and so are HSE06's energies, as differences from r²SCAN+rVV10's. One-shot HSE06 is HSE06's energy and levels on r²SCAN+rVV10's orbitals, without self-consistency. There is no vibrational energy, substrate or electrode. The learned potential PET-MAD, with an electrostatic term of ours, relaxed 1121 arrangements of a face on 1 cut of the crystal, with the inside held, and then 94 whole films. With its steps, r²SCAN+rVV10 relaxed 7 structures, and this is the lowest. The others ended +0.11, +0.11, +0.33, +3.06, +3.63 and +3.63 eV from it. One that only DFT keeps may have little or no barrier against leaving its phase. No larger cell was searched, and no other phase unless the film fell into it. Every atom was free, with no symmetry. The other functionals' values are single points on that structure and on its crystal's. By our own marks, a film keeps its phase if at most a twentieth of its middle layers' bonds break, as few are new, and as vectors they lie within 0.35 Å of the crystal's on average. A bond that moves by over 1.2 Å counts as broken.", "known_errors": ["r²SCAN+rVV10's adsorption energies of water, with no vibrations, against 10 heats measured on oxides' powders: 39% off on average (our mark is 25%), and 10 are too large in size; the changes between them are 59% off (mark 50%), and 26 of 33 go the right way. This missed our marks.", "r²SCAN+rVV10's adsorption energies of water and ammonia, with no vibrations, against 6 from thermal desorption off single faces of TiO2 and MgO: 24% off on average (our mark is 25%), and 5 are too large in size; the changes between them are 40% off (mark 50%), and 6 of 6 go the right way. This met our marks.", "r²SCAN+rVV10's surface energies with water, against 7 measured on powders: 62% off on average (our mark is 25%), and 0 are too large in size; the changes between them are 92% off (mark 50%), and 13 of 17 go the right way. This missed our marks.", "The crystals' ionisation energies in HSE06, one-shot or self-consistent, against 9 from photoemission on oxides and GaN: 7% off on average (our mark is 10%), and 3 are too large in size; the changes between them are 71% off (mark 50%), and 24 of 27 go the right way. This missed our marks.", "A search with twice the effort, from another seed, found a lower form, by over 0.02 J/m², in 3 of 34 films with an ending or moved ions that keep their phase. The largest gain was 0.09 J/m², or 8% of their mean surface energy.", "The records give the forms so found, but a film with no such start may have missed as much.", "With hydrogen on the faces, the levels depend on which of several nearly tied arrangements is lowest. In 33 of our first 94 watered films with several forms, those within 0.1 eV of each other differed by over 0.5 eV in the vacuum's step, and by up to 1.9 eV, or 30% of an ionisation energy.", "In PBEsol, Quantum ESPRESSO's energies for each area differ from VASP's by 1.1% on average, in 82 of our bare films.", "On average over the 348 of our bare HfO2 films that had both, one-shot HSE06 differs from self-consistent HSE06 by 0.3% in the energy for each area, +0.05 eV (+0.6%) in the ionisation energy and +0.13 eV (+2.5%) in the gap.", "Another code, our DFT code, with its own PAW files, puts the polar, antipolar and tetragonal crystals' r²SCAN+rVV10 energies over the monoclinic's within 2.1 meV per cation of VASP's, and within 3.5%."], "doubts": ["Some of these results are doubtful; see the notes after them."], "thickness_at_the_crystal's_density_nm": 1.52, "r²SCAN+rVV10_phase": "Of the 50 bonds that its middle has as cut, it has broken 8, and it has made 3 new. As vectors they lie 0.73 Å from the crystal's. The coordination there is 6.7. So it has left its phase, as it was cut. Of the compound's crystals that we calculated, each turned and strained to fit, the nearest to its middle is monoclinic (P2₁/c), with the atoms a root-mean-square 0.05 Å off, and the next is non-polar orthorhombic (Pbcn), at 0.39 Å.", "energies": {"about": "The film's energy over that of its crystal and the gases, for the area of its two faces, so it's their mean. The cell takes up 4 H2O, as free molecules at 0 K.", "excess_energy_J_per_m2": {"r²SCAN+rVV10": 0.03, "r²SCAN": -0.157, "PBEsol": -0.171, "LDA": -0.179, "one-shot HSE06": -0.198}, "the_compound's_usual_phase": "monoclinic (P2₁/c)", "the_film's_energy_over_that_phase's_crystal_and_the_gases_meV_per_cation": {"r²SCAN+rVV10": 118.1, "r²SCAN": 82.5, "PBEsol": 68.9, "LDA": 52.5, "one-shot HSE06": 82.5}, "its_own_crystal's_part_of_that_meV_per_cation": {"r²SCAN+rVV10": 109.9, "r²SCAN": 125.0, "PBEsol": 115.1, "LDA": 101.0, "one-shot HSE06": 136.2}, "coverage": "4.60 × (H2O taken up) per nm²", "energy_of_the_change_from_the_bare_film_eV": {"for": "each (H2O taken up)", "r²SCAN+rVV10": -1.603, "r²SCAN": -1.451, "PBEsol": -1.409, "LDA": -1.783, "one-shot HSE06": -1.261, "methods_agree_on_the_sign": "yes"}}, "r²SCAN+rVV10_stress": {"about": "The film's stress beyond its crystal's, as the mean of its two faces. It's positive where a face would shrink, and x is along the cell's first axis.", "excess_stress_N_per_m": {"xx": 4.44, "yy": -2.4, "xy": -1.15}}, "r²SCAN+rVV10_polarisation": {"the_crystal's_bound_charge_by_formal_charges": "1.33 e on each face of the cell (49 μC/cm²), positive on the top"}, "levels_eV": {"the_top's_vacuum_over_the_bottom's": {"r²SCAN+rVV10": -0.27, "r²SCAN": -0.27, "PBEsol": -0.27, "LDA": -0.28}, "about_the_edges": "Against the vacuum beside each face. The film's own edges are its last filled and first empty levels, wherever in the film they lie.", "the_film's_own_edges": {"r²SCAN+rVV10": {"top": {"ionisation_energy": 6.3, "electron_affinity": 1.56}, "bottom": {"ionisation_energy": 6.57, "electron_affinity": 1.83}, "gap": 4.74}, "one-shot HSE06": {"top": {"ionisation_energy": 7.04, "electron_affinity": 1.09}, "bottom": {"ionisation_energy": 7.31, "electron_affinity": 1.36}, "gap": 5.95}}}, "r²SCAN+rVV10_structure": {"about": "Coordinations are Hoppe's effective ones, with their weighted bond lengths. An anion's charge is Bader's, with its hydrogens'. A face's anions are those down to 1.2 Å under its outer layer of cations.", "space_group_within_0.05_A": "P1", "its_cut_leaves_two_like_faces": false, "the_crystal": {"coordination": 6.7, "bond_A": 2.128, "bader_charge_e": 2.66, "anions": ["4 O on 3 cations at 2.09 Å, -1.32 e", "4 O on 4 cations at 2.19 Å, -1.35 e"]}, "layers_of_cations_from_the_top": {"coordination": [6.5, 6.7, 6.7, 6.7, 6.5], "bond_A": [2.123, 2.12, 2.12, 2.121, 2.125], "bader_charge_e": [2.65, 2.66, 2.66, 2.66, 2.65]}, "spacings_between_them_A": [3.144, 3.152, 3.152, 3.144], "their_changes_from_the_crystal's_percent": [3.2, 3.4, 3.4, 3.2], "each_face's_anions_and_any_foreign_ones_inside": {"top": ["5 O on 3 cations at 2.11 Å, -1.31 e", "2 O on 4 cations at 2.18 Å, -1.35 e", "1 OH on 1 cation at 2.08 Å, -0.68 e", "1 OH on 2 cations at 2.19 Å, -0.69 e", "1 OH2 on 1 cation at 2.23 Å, +0.02 e"], "bottom": ["4 O on 3 cations at 2.11 Å, -1.32 e", "2 O on 4 cations at 2.17 Å, -1.35 e", "1 OH on 1 cation at 2.08 Å, -0.69 e", "1 OH on 2 cations at 2.20 Å, -0.70 e", "1 OH2 on 1 cation at 2.29 Å, +0.02 e"]}, "cell_A": [[6.811, 0.0, 0.0], [3.406, 6.378, 0.0], [0.0, 0.0, 32.0]], "fractional_positions": {"H": "0.3047 0.1704 0.7810; 0.5547 0.1088 0.7695; 0.8999 0.9318 0.7654; 0.9302 0.4392 0.7519; 0.5135 0.6115 0.2433; 0.3851 0.2717 0.2250; 0.2909 0.1119 0.2236; 0.7495 0.2197 0.2190", "O": "0.3952 0.2330 0.7720; 0.7696 0.9310 0.7541; 0.0045 0.3190 0.7339; 0.5221 0.4478 0.7154; 0.4373 0.9623 0.7091; 0.1094 0.6162 0.7025; 0.0110 0.9888 0.6891; 0.6952 0.6309 0.6698; 0.6049 0.1576 0.6648; 0.1249 0.2815 0.6548; 0.3391 0.6935 0.6315; 0.8630 0.8091 0.6210; 0.7794 0.3297 0.6150; 0.4522 0.9780 0.5995; 0.3483 0.3562 0.5885; 0.0225 0.0042 0.5728; 0.9392 0.5256 0.5668; 0.4602 0.6423 0.5551; 0.6739 0.0587 0.5342; 0.1946 0.1777 0.5225; 0.1114 0.6981 0.5164; 0.7849 0.3465 0.5007; 0.6809 0.7237 0.4898; 0.3531 0.3722 0.4736; 0.2710 0.8938 0.4686; 0.7930 0.0103 0.4574; 0.0038 0.4301 0.4349; 0.5262 0.5461 0.4238; 0.4454 0.0661 0.4184; 0.1166 0.7137 0.4014; 0.0116 0.0923 0.3930; 0.6862 0.7410 0.3752; 0.6032 0.2638 0.3698; 0.1283 0.3657 0.3576; 0.3365 0.8025 0.3375; 0.8524 0.9212 0.3272; 0.7719 0.4409 0.3191; 0.4558 0.0808 0.2985; 0.3415 0.4645 0.2964; 0.0154 0.1006 0.2778; 0.9381 0.6389 0.2741; 0.4422 0.7473 0.2572; 0.6175 0.2844 0.2359; 0.2436 0.2604 0.2264", "Hf": "0.3132 0.2973 0.7042; 0.3348 0.7478 0.6917; 0.7889 0.8524 0.6910; 0.8183 0.3012 0.6816; 0.6457 0.6646 0.6038; 0.6667 0.1164 0.5963; 0.1357 0.2181 0.5927; 0.1565 0.6694 0.5827; 0.9756 0.0338 0.5062; 0.9990 0.4842 0.4972; 0.4672 0.5848 0.4929; 0.4915 0.0376 0.4853; 0.3053 0.4012 0.4065; 0.3308 0.8540 0.4000; 0.7973 0.9560 0.3952; 0.8232 0.4047 0.3859; 0.6442 0.7734 0.3088; 0.6653 0.2269 0.2997; 0.1239 0.3265 0.2943; 0.1500 0.7802 0.2918"}}, "notes_on_the_results": {"doubts": ["This film has left the phase that it was cut from, so its values are those of the lowest form that was found, and its energy for each area isn't that phase's surface energy. ", "The bare film leaves this phase, so the energy of the change from it includes that, and is only rough. "]}, "run_times": ["a crystal's r²SCAN+rVV10 relaxation in VASP, with steps from PET-MAD, 6 runs (12 atoms): 264 to 519 s each on 8 vCPUs (AMD EPYC).", "a search of the faces with the learned potential PET-MAD, 5 runs (60 to 72 atoms): 434 to 1,164 s each on 16 vCPUs (AMD EPYC, Intel Xeon).", "a film's r²SCAN+rVV10 relaxation in VASP, with steps from PET-MAD, 18 runs (60 to 72 atoms): 389 to 5,672 s each on 16 vCPUs (AMD EPYC, Intel Xeon).", "relaxations with the learned potential PET-MAD, 2 runs (60 to 72 atoms): 72 to 114 s each on 8 vCPUs (AMD EPYC).", "a film's single points in VASP, in r²SCAN+rVV10, r²SCAN, PBEsol and the LDA, with Bader's charges by critic2, 2 runs (60 to 72 atoms): 1,109 to 1,481 s each on 16 vCPUs (AMD EPYC).", "a film's one-shot HSE06 single point in VASP, after one in r²SCAN+rVV10, 2 runs (60 to 72 atoms): 1,177 to 1,939 s each on 16 vCPUs (AMD EPYC, Intel Xeon).", "a crystal's single points in VASP, in r²SCAN+rVV10, r²SCAN, PBEsol and the LDA, with Bader's charges by critic2, 2 runs (12 atoms): 158 to 302 s each on 8 vCPUs (AMD EPYC, Intel Xeon).", "a crystal's one-shot HSE06 single point in VASP, after one in r²SCAN+rVV10, 3 runs (12 atoms): 135 to 183 s each on 8 vCPUs (AMD EPYC).", "a crystal's r²SCAN+rVV10 relaxation in VASP, with steps from PET-MAD, 3 runs (12 to 24 atoms): 415 to 482 s each on 16 vCPUs (AMD EPYC).", "a crystal's single points in VASP, in r²SCAN+rVV10, r²SCAN, PBEsol and the LDA, with Bader's charges by critic2 (12 atoms): 176 s on 16 vCPUs (AMD EPYC).", "a molecule's r²SCAN+rVV10 relaxation in VASP, and its single points in the other functionals (3 atoms): 457 s on 16 vCPUs (AMD EPYC)."]}